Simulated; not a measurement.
{"formula": "C11H9NO2", "space_group": "P-1", "property": "effective masses", "method": {"name": "r²SCAN+rVV10 without spin–orbit coupling or phonons, as the bare bands' conductivity masses, averaged over each edge's carriers at 300 K", "program": "The DFT code and BoltzTraP2 26.3.1"}, "notes": ["A carrier's mass is the harmonic mean over directions.", "The distance to the next band is the least at one k-point, among the states within 0.1 eV of the edge.", "Coordinates of k are in the reciprocal axes of the conventional cell."], "caution": "The crystal's structure or ground state is in some doubt; see the notes after the results.", "values": {"electron_mass_mₑ": 4.5, "electron_masses_by_direction_mₑ": {"at 29° from [1−11]": 2.8, "at 17° from the normal to the ac plane": 5.1, "at 11° from [10−1]": 9.2}, "electron_density_of_states_mass_mₑ": 4.4, "effective_density_of_conduction_states_at_300_K_per_cm3": 2.3e+20, "conduction_bottom_at": "zone-boundary point k = (0.5, 0, 0)", "distance_to_the_next_conduction_band_eV": 0.25, "hole_mass_mₑ": 6.3, "hole_masses_by_direction_mₑ": {"at 12° from [101]": 2.9, "at 16° from [110]": 11, "at 23° from [1−1−1]": 24}, "hole_density_of_states_mass_mₑ": 7.9, "effective_density_of_valence_states_at_300_K_per_cm3": 5.5e+20, "valence_top_at": "near k = (−0.18, 0.28, 0.09)", "distance_to_the_next_valence_band_eV": 0.01}, "structure": {"cell": {"a": 5.803, "b": 7.298, "c": 10.466, "alpha": 100.73, "beta": 97.68, "gamma": 100.92}, "sites": [["C", "2i", -0.0333, 0.1206, 0.1697], ["C", "2i", -0.0175, 0.0729, 0.293], ["C", "2i", 0.0726, 0.6414, 0.245], ["C", "2i", 0.1646, 0.2279, 0.1353], ["C", "2i", 0.1938, 0.1342, 0.383], ["C", "2i", 0.3178, 0.6962, 0.4353], ["C", "2i", 0.32, 0.7258, 0.2355], ["C", "2i", 0.3758, 0.6902, 0.5637], ["C", "2i", 0.3944, 0.7648, 0.1123], ["C", "2i", 0.3783, 0.2865, 0.2241], ["C", "2i", 0.3961, 0.2421, 0.3499], ["H", "2i", 0.1717, 1.0128, 0.6814], ["H", "2i", 0.2, 0.926, 0.8994], ["H", "2i", 0.151, 0.2672, 0.04], ["H", "2i", 0.2059, 0.0989, 0.4793], ["H", "2i", 0.2303, 0.6225, 0.6059], ["H", "2i", 0.2827, 0.6619, 0.027], ["H", "2i", 0.3723, 0.9078, 0.1027], ["H", "2i", 0.419, 0.241, 0.8859], ["H", "2i", 0.466, 0.6296, 0.8016], ["O", "2i", 0.0816, 0.6249, 0.3736], ["O", "2i", 0.1087, 0.4081, 0.8361], ["N", "2i", 0.4576, 0.7571, 0.3497]], "relaxed_in": "r²SCAN+rVV10", "starting_structure": "a measured one from the Crystallography Open Database"}, "ground_state": {"method": "r²SCAN+rVV10", "program": "dft", "energy_above_hull_meV_per_atom": 225, "magnetic_order": "none"}, "notes_on_the_results": {"notes": ["The remaining notes are on the crystal's structure and ground state.", "Its volume ends 7% smaller than in the measured structure from which it began. The calculation leaves out thermal and zero-point expansion.", "In our tests on crystals of molecules, so narrow a gap in r²SCAN+rVV10 was typically 25 to 40% narrower than HSE06's, which may itself be too narrow."], "on_the_method": {"known_error": "We have no test on crystals of molecules or on bands as narrow as its electrons' and holes', whose masses depend strongly on the functional, and whose real carriers often hop as small polarons."}}, "run_times": {"this_property": ["r²SCAN+rVV10 single point with band energies, 6 runs (46 atoms, 24 k-points): from 6 s (bands at 1 k-point) to 33 s (bands at 320 k-points) on 16 vCPUs (AMD EPYC), summing to 1.8 min.", "BoltzTraP2, band interpolation and Boltzmann transport (46 atoms, 4 bands, 351 irreducible k-points): 5 s on 4 vCPUs (AMD EPYC).", "Together these used 29 vCPU-minutes."]}}